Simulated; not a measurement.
{"formula": "SrFeRuO6", "space_group": "P312", "property": "dielectric response", "method": {"name": "r²SCAN+U (U = 2.5 eV on Fe) finite displacements for the vibrations and the Born charges, by forces and Berry phases, and HSE06 perturbation theory for the electronic permittivity, at 0 K, in its magnetic order", "program": "dft", "known_error": "In our tests of this method on magnetic insulators in which HSE06 gave a value, most of them with a U, the electronic permittivity was typically 5% from the measured one (12 crystals, whose mean errors reached 10%), and the static one typically 7% (15, many measured at room temperature, whose mean errors reached 21%), but no tested crystal had a moment on a 4d or 5d metal."}, "notes": ["Perturbation theory here doesn't take r²SCAN with spin, so the electronic permittivity is HSE06's, on the same structure.", "The indices and the reflectance, at normal incidence, hold well below the gap and above the vibrations, and the polarisability is by Clausius and Mossotti's relation. A single permittivity is a mean over directions, and the single index and the reflectance follow from the mean electronic permittivity. The principal indices are listed lowest first, and the birefringence is their spread.", "Tensors have x along a and y in the plane of a and b, and a Born tensor is that of the atom at its site's listed position, with a row for each direction of the field.", "The listed frequencies are harmonic, at Γ and transverse, with each degenerate set given once. Stability away from Γ wasn't calculated.", "The static permittivity is for a cell that keeps its shape, so it leaves out any part from a piezoelectric strain.", "The remaining notes are on the crystal's structure and ground state.", "r²SCAN+U can choose the wrong magnetic order, or give one to a crystal that really has none."], "caution": "Some of these results are doubtful; see the notes after them.", "values": {"static_permittivity": 18.3, "electronic_permittivity": 6.57, "ionic_permittivity": 11.7, "refractive_index": 2.56, "principal_refractive_indices": [1.87, 2.846, 2.846], "birefringence": 0.976, "reflectance_below_the_gap": 0.192, "electronic_polarisability_Å3_per_formula_unit": 18.3, "static_permittivity_tensor": [[23.0, 0, 0], [0, 23.0, 0], [0, 0, 8.81]], "electronic_permittivity_tensor": [[8.1, 0, 0], [0, 8.1, 0], [0, 0, 3.5]], "born_charges_e": [{"site": "Sr", "mean": 2.93, "tensor": [[2.51, 0, 0], [0, 2.51, 0], [0, 0, 3.77]]}, {"site": "Fe", "mean": 5.09, "tensor": [[6.78, 0, 0], [0, 6.78, 0], [0, 0, 1.7]]}, {"site": "Ru", "mean": 5.77, "tensor": [[7.57, 0, 0], [0, 7.57, 0], [0, 0, 2.17]]}, {"site": "O", "mean": -2.3, "tensor": [[-1.33, 0.01, 0.53], [0.13, -4.29, -0.41], [0.53, 0, -1.27]]}], "infrared_active_frequencies_cm-1": [125, 135, 185, 221, 265, 313, 366, 459, 487, 501, 554, 581, 619], "permittivity_that_each_adds": [1.96, 1.35, 0.01, 0.13, 0.1, 1.89, 0.05, 5.57, 0.35, 0.03, 0.0, 0.29, 0.01], "other_optical_frequencies_cm-1": [316, 612, 676], "highest_polar_longitudinal_frequency_cm-1": 689}, "structure": {"cell": {"a": 5.055, "c": 5.324}, "sites": [["Sr", "1a", 0, 0, 0], ["Fe", "1d", "1/3", "2/3", 0.5], ["Ru", "1f", "2/3", "1/3", 0.5], ["O", "6l", 0.3749, -0.0121, 0.6965]], "relaxed_in": "r²SCAN+U (U = 2.5 eV on Fe)", "starting_structure": "a calculated one from the Alexandria database"}, "ground_state": {"method": "r²SCAN+U", "program": "dft", "energy_above_hull_meV_per_atom": 74, "magnetic_order": "antiferromagnetic"}, "notes_on_the_results": {"notes": ["Of the 11.7 that the ions add to the mean permittivity, 5.57 comes from the vibration at 459 cm⁻¹ (kinetic energy 84% O), 1.96 from that at 125 cm⁻¹ (73% Sr, 11% O and 10% Ru) and 1.89 from that at 313 cm⁻¹ (80% O and 17% Ru). The polar vibrations' mean frequency, weighted by what each adds and taken over inverse squares, is 216 cm⁻¹.", "The lowest optical vibration's kinetic energy is 73% Sr, 11% O and 10% Ru, and the highest one's 100% O.", "Where the gap without exact exchange is narrow or closed, as it is here, HSE06's electronic permittivity can be far off.", "For comparison, the crystal was relaxed again and calculated wholly in PBEsol, with a U of 3.5 eV on Fe and 3.5 eV on Ru. Its volume there is 1.3% smaller. Its gap on the k-mesh is then 0.83 eV. That gives a mean electronic permittivity of 8.48 and a static one of 19.9, with the lowest vibration at 124 cm⁻¹. That relaxation, and any run in PBEsol with phonons or Berry phases, count in this record's times, but not in its values.", "The remaining notes are on the crystal's structure and ground state.", "The crystal has moments on Ru, which has no U, and in our tests on such compounds the gap in r²SCAN+U was typically a third of HSE06's.", "The ground state leaves out spin–orbit coupling, which is strong on Ru, and can change or remove the moments, and with them the order and any gap."]}, "run_times": {"this_property": ["r²SCAN+U finite-difference Γ-point phonons with their ground state (18 atoms, 256 k-points, spin-polarised): 6.1 min on 16 vCPUs (AMD EPYC).", "r²SCAN+U single point with Berry-phase polarisation, 10 runs (18 atoms, 256 k-points, spin-polarised): 13 to 64 s each on 16 vCPUs, summing to 8.2 min.", "HSE06 single point (18 atoms, 48 k-points, spin-polarised): 44 s on 16 vCPUs (AMD EPYC).", "HSE06 DFPT permittivity and Born charges with their ground state (18 atoms, 48 k-points, further k-points of its own for the field's response, spin-polarised): 4.6 min on 32 vCPUs (AMD EPYC).", "PBEsol+U single point, 2 runs (18 atoms, spin-polarised): 13 s (48 k-points) and 41 s (256 k-points) on 4 vCPUs (AMD EPYC).", "PBEsol+U relaxation (18 atoms, 108 k-points, spin-polarised, 5 steps): 10 s on 16 vCPUs (AMD EPYC).", "PBEsol+U single point with band energies, 3 runs (18 atoms, 256 k-points, spin-polarised): from 16 s (bands at 14 k-points) to 34 s (bands at 87 k-points) on 16 vCPUs (AMD EPYC), summing to 77 s.", "PBEsol+U DFPT Γ-point phonons, permittivity and Born charges with their ground state (18 atoms, 256 k-points, further k-points of its own for the field's response, spin-polarised): 3.6 min on 16 vCPUs (AMD EPYC).", "Together these used 7.8 vCPU-hours."]}}